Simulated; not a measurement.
{"formula": "La10OSe14", "space_group": "I4_1/acd", "property": "a calculation that gave no result", "of": "relaxed structure and ground state", "method": {"name": "rev-vdW-DF2", "program": "VASP 6.6.1", "in_general": "The crystal is relaxed with density functional theory in VASP, a plane-wave PAW code, using rev-vdW-DF2, a nonlocal van der Waals functional, with spin. DFT starts from a learned potential's guess (PET-MAD or PET-OMat) where that lies near the starting structure, and from the starting structure too where the guess goes far. A few collinear magnetic orders are tried wherever a moment survives, and the relaxation keeps the starting symmetry unless such an order lowers it. All this is at 0 K, for perfectly ordered crystals, without zero-point energy, spin–orbit coupling or a Hubbard U. VASP gives the energies, forces and stresses, and our own optimiser moves the atoms and the cell, with the stress corrected for the finite cutoff."}, "notes": ["Its times may leave out other runs that it had begun."], "structure": {"relaxed_in": null, "starting_structure": "a measured one from the Crystallography Open Database", "before_relaxation": {"space_group": "I4_1/acd", "origin_choice": 2, "cell": {"a": 15.92, "c": 21.065}, "sites": [["La", "16f", 0.1333, 0.3833, 0.125], ["La", "32g", 0.0043, 0.3796, 0.3096], ["La", "32g", 0.13, 0.0269, 0.0472], ["O", "8a", 0, 0.25, 0.375], ["Se", "16e", 0.3552, 0, 0.25], ["Se", "32g", 0.0219, 0.1187, 0.5012], ["Se", "32g", 0.0391, 0.071, 0.1717], ["Se", "32g", 0.1578, 0.0705, 0.9073]]}}, "notes_on_the_results": {"notes": ["It was stopped before it finished."]}, "run_times": {"this_calculation": ["The learned potential PET-MAD, first guess at the structure, which DFT may not use (100 atoms): 20 s on 4 vCPUs (AMD EPYC).", "VASP, rev-vdW-DF2 single point (100 atoms, 4 k-points, spin-polarised, light settings): 2.8 h on 32 vCPUs (Intel Xeon).", "The learned potential PET-OMat, finite-difference Hessian to precondition DFT's relaxation (100 atoms): 21 s on 4 vCPUs (AMD EPYC).", "VASP, rev-vdW-DF2 relaxation, unfinished (100 atoms, 4 k-points): 10 h on 32 vCPUs (AMD EPYC).", "Together these used 411 vCPU-hours."]}}